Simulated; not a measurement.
{"formula": "KLi2AcCl6", "space_group": "R3", "property": "orbital make-up of the electronic states", "method": {"name": "r²SCAN+rVV10, with Löwdin's projections of the states", "program": "our DFT code", "known_error": "In our tests on 61 crystals, our DFT code and VASP agreed within 0.05 eV on a centre and 1 point on a share nine times in ten, but another choice of orbitals often changes a share by 10 to 60% of itself, and typically moves a centre by 0.1 eV, or by 0.3 for an early metal's d and 0.7 for a metal's p."}, "notes": ["Our DFT code projects the states on free atoms' orbitals, made orthogonal by Löwdin's method, and our own script averages over energy, so counts and shares are approximate.", "A shell's centre is the mean energy of the middle 80% of its filled states, over all its element's atoms, and its marks are the means around their 10% and 90% points. Its count includes its share of the bonds, so a formally empty shell has one too.", "Energies are from the valence-band top, and states are counted down to −12 eV, or −17 for K 3p, Ac 6d and Cl 3p. A shell may have gaps between its marks, so its centre is a mean and needn't be a level. Weight in a distant band can pull a mark far out, and the centre too.", "The shares of the highest filled and the lowest empty state are means over any states that are degenerate with them. Those within 0.3 eV can differ, since a flatter band nearby can outweigh that state.", "The rest of the states lies in shells that aren't named, such as most elements' outer s, or in no orbital, as between the atoms. At the lowest empty state it is so large that the named shells are a poor description. Most metals' empty p shells aren't projected on, so their neighbours' counts and shares take in part of that weight.", "The d shell of Ac is wide enough to take in part of the neighbours' states, so its weight in the filled states can be too high.", "The f shell of Ac is empty in the free atom, so its count is mixed in from other states, and its weight in the filled states depends much on the projection.", "The values leave out spin–orbit coupling.", "The remaining notes are on the crystal's structure and ground state.", "The gap of a halide in r²SCAN+rVV10 is typically 25 to 35% too narrow, by our tests."], "values": {"filled_shells": {"K 3p": {"electrons_per_atom": 6.0, "centre_eV": -11.08, "lower_mark_eV": -11.1, "upper_mark_eV": -11.0}, "Ac 6d": {"electrons_per_atom": 1.5, "centre_eV": null, "lower_mark_eV": null, "upper_mark_eV": -1.0}, "Ac 5f": {"electrons_per_atom": 0.4, "centre_eV": -1.33, "lower_mark_eV": -2.5, "upper_mark_eV": -0.4}, "Cl 3p": {"electrons_per_atom": 5.6, "centre_eV": -1.25, "lower_mark_eV": -2.4, "upper_mark_eV": -0.3}}, "shares_within_0.3_eV_of_the_valence_band_top_percent": {"Cl 3p": 98, "Ac 5f": 1, "the rest": 1}, "shares_within_0.3_eV_of_the_conduction_band_bottom_percent": {"Ac 6d": 71, "Cl 3p": 5, "Ac 5f": 1, "the rest": 23}, "shares_of_the_highest_filled_state_percent": {"Cl 3p": 99, "the rest": 1}, "shares_of_the_lowest_empty_state_percent": {"Ac 6d": 36, "Ac 5f": 2, "Cl 3p": 2, "the rest": 60}}, "structure": {"cell": {"a": 6.959, "c": 16.819}, "sites": [["K", "3a", 0, 0, 0], ["Li", "3a", 0, 0, 0.2399], ["Li", "3a", 0, 0, 0.7428], ["Ac", "3a", 0, 0, 0.5215], ["Cl", "9b", -0.0002, 0.5914, 0.4867], ["Cl", "9b", 0.1018, 0.341, 0.3177]], "relaxed_in": "r²SCAN+rVV10", "starting_structure": "a calculated one from the Alexandria database"}, "ground_state": {"method": "r²SCAN+rVV10", "program": "our DFT code", "energy_above_hull_meV_per_atom": 80, "magnetic_order": "none"}, "notes_on_the_results": {"notes": ["Part of Ac 6d lies far down, among the s bands, which pull its lower mark down to −13.5 eV, and can pull its centre too, which comes out at −4.06 eV, so neither is given as a value.", "The highest energy at which K 3p holds most of the states is −10.99 eV, and the next band begins 7.95 eV above that."]}, "run_times": {"this_property": ["Our DFT code, r²SCAN+rVV10 single point with density of states (10 atoms, 5×5×5 k-mesh, 10×10×10 k-mesh for the density of states): 22 s on 16 vCPUs (AMD EPYC)."]}}